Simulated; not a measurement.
{"film": "amorphous In–Zn oxide (In:Zn = 1:5)", "defect": "one added H", "method": "Plane-wave PAW DFT in VASP 6.6.1, with the potentials In_d, Ga_d_GW, Zn, O and H, at 450 eV, in a periodic amorphous cell of about 72 metal atoms, made self-consistent at the one k-point (¼, ¼, ¼). Each run begins with a rough one in PBEsol, which in a charged cell gives a BRMIX warning, as it starts from neutral atoms. Every run is a single point at a structure that r²SCAN relaxed in our DFT code, in a cell that a learned potential had quenched. A defect's structure is a minimum from a search about one site. It needn't be the lowest there, nor its charge the stable one. The cell has one defect for about 100 O, and a uniform background cancels any charge. Its O are matched to the perfect film's by the least movement, which also names any vacant site, and a distance from the defect is from the nearest of that site and its H. r²SCAN and LAK are meta-GGAs, and HSE06 is a screened hybrid. A shift is a core electron's binding energy, as XPS sees it, less its element's mean in the perfect cell. An initial-state shift has no hole, and is that of the depth of r²SCAN's 1s level, for the metals too. A shift with the hole comes from the cost in total energy of taking an electron from one atom's O 1s, In 3d, Ga 2p or Zn 2p shell and out of the cell, while the valence electrons relax, without spin, and the atoms and the other core electrons are held. That cost less the 1s level's depth is set against its mean over eight O, or two atoms of that metal, drawn at random from the perfect cell, and the difference is added to the initial-state shift. A defect's cell is aligned with the perfect one on the levels of the half of the atoms that lie furthest from the defect. The atoms described are any hydroxyl's O, the nearest metal to any H on metal and, where electrons are trapped, the nearby metal or pair of metals whose spheres gain most s electrons in r²SCAN. Beside an H, those must also match the metals that hold the electrons in our DFT code. If that leaves no O or no metal, the most changed one is added, which is that within 4 Å whose 1s level the defect moves most, up or down. In, Ga and Zn count as bonded to O within 2.65, 2.35 and 2.5 Å, and to H within 2.45, 2.2 and 2.25, and H to O within 1.3.", "film's_making": "The film is modelled by 6 cubic, periodic and stoichiometric cells of 150 atoms, with no surface and no hydrogen of their own. A learned potential cooled each from a melt, at 30 K/ps from 1,900 to 700 K, at no pressure. Most compositions were cooled more slowly, but those like this one then tend to crystallise. 2 more of this film's cells were dropped for beginning to crystallise. r²SCAN relaxed the cells to zero pressure, though a cube keeps a shear stress of about 1 GPa, and aged them: it put a vacancy (neutral, and +2) or a proton at each O, or a hydride beside each metal atom, relaxed, undid that and relaxed again, and kept any form that was over 0.04 eV lower with no O–O or metal–metal bond. A wider search can still find lower ones. A sputtered or ALD film isn't made so, and its structure may differ.", "known_errors": "An initial-state shift can have the wrong sign beside a defect: in our first 450 or so defects, r²SCAN's hole added 0.4 to 1.0 eV at a hydroxyl, and took 0.3 to 1.0 eV from a metal with trapped electrons, 0.2 ± 0.1 from a hydride's metal and 0.1 ± 0.2 from an O beside a vacancy. Beside a charged defect that was alone, with no free carriers, the shifts would be roughly 0.2 eV higher for each positive charge and lower for each negative one, which can be 100% of them, and that isn't added. The few drawn atoms leave the zero of the shifts with a hole unsure by about 0.04 eV, or 8% of a shift of 0.5 eV. In five defects' cells, a cutoff of 600 eV or four k-points moved r²SCAN's shifts by at most 0.01 eV, or 2% of their mean size. Between gases, such shifts were within about 5% of those of PySCF with all electrons, though each metal had only two or three gases. No larger cell was tried, and no second code has repeated a film.", "lab_check": "Against hydroxyls' measured O 1s shifts in eight crystalline hydroxides and oxyhydroxides, r²SCAN's were 14% (0.16 eV) off on average, mostly too small, which passes our bar of 25%. LAK's and HSE06's were 12% off. In amorphous InGaZnO₄, ZnGa₂O₄ and ZnAl₂O₄, seven separations of O 1s from a metal's line, less the same in that metal's own oxide, were 92% (0.23 eV) off in r²SCAN, which misses that bar, though the sources themselves scatter by 0.1 to 0.3 eV. The shifts of metal–metal bonds in GaSe and InSe had the right sign and were 33% too small, but are too few for a test. No shift at a vacancy or a hydride was checked.", "series": "XPS shifts: added H atoms in amorphous In–Zn oxide (In:Zn = 1:5)", "cell": {"name": "cell 2, site 79", "atoms_with_no_defect": "In12 Zn60 O78", "side_Å": 12.24, "film's_density_g/cm³": 5.92}, "charge": "+1", "hydrogen_is": "a hydroxyl", "atoms_within_4_Å_of_the_defect_or_described_below,_by_their_numbers_in_this_cell,_xyz_in_Å": "H 150: 0.00 0.00 0.00; O 117: 0.18 0.08 1.00; O 85: -0.03 0.14 -1.54; Zn 38: 1.47 1.27 -1.37; Zn 63: 1.89 -0.91 1.23; Zn 42: 0.06 2.05 1.34; Zn 67: -1.08 -1.20 1.93; Zn 56: -1.63 1.21 -1.49; Zn 27: 0.16 -2.72 -0.46; O 82: -1.55 -2.29 0.29; O 109: -0.84 2.68 -0.34; O 79: 2.81 0.55 -0.11; O 142: 2.10 -2.34 -0.04; Zn 47: -0.17 -1.16 -3.01; Zn 23: -3.25 -1.21 0.11; O 125: -3.28 0.18 -1.16; O 73: 0.60 -1.90 2.90; O 97: -2.91 -0.60 1.91; Zn 59: 3.12 -1.12 -1.28; O 113: -1.39 2.04 2.63; O 81: 2.18 -1.11 -2.96; O 72: 0.19 -3.04 -2.38; O 136: 1.72 2.69 2.26; Zn 31: -3.20 1.32 1.99", "atoms": [{"line": "O 1s of atom 117", "is": "a hydroxyl's O", "neighbours_(and_how_many_O_each_metal_has)": "Zn at 2.00 Å (5 O), Zn at 2.00 Å (4 O), Zn at 2.02 Å (4 O); H at 1.022 Å", "from_the_defect_Å": 1.02, "in_the_perfect_film": "Zn at 1.89 Å (4 O), Zn at 1.92 Å (4 O), Zn at 1.95 Å (4 O), Zn at 2.39 Å (5 O)", "moved_from_there_Å": 0.84, "initial-state_shift_in_r²SCAN_eV": 0.71, "of_which_the_change_from_the_perfect_film_eV": 0.86, "shift_with_the_hole_eV": {"r²SCAN": 1.37, "LAK": 1.5, "HSE06": 1.4}}, {"line": "Zn 2p of atom 56", "is": "the most changed metal within 4 Å", "neighbours": "O at 1.92, 1.97, 1.99 and 2.02 Å; nearest metal Zn at 2.71 Å", "from_the_defect_Å": 2.52, "in_the_perfect_film": "O at 1.94, 1.96, 2.03 and 2.04 Å; nearest metal Zn at 2.70 Å", "moved_from_there_Å": 0.23, "initial-state_shift_in_r²SCAN_eV": 0.11, "of_which_the_change_from_the_perfect_film_eV": -0.14, "shift_with_the_hole_eV": {"r²SCAN": 0.05, "LAK": 0.02, "HSE06": 0.04}}], "other_atoms_within_4_Å": {"columns": "the atom (and its neighbours), its distance from the defect in Å, its initial-state shift in r²SCAN, and the change in that from the perfect film, in eV", "rows": ["O 85 (Zn3, was Zn4) 1.54 -0.12 -0.23", "Zn 38 (3 O) 2.37 0.95 -0.08", "Zn 63 (5 O, was 4 O) 2.44 0.30 0.04", "Zn 42 (4 O) 2.45 0.36 0.04", "Zn 67 (4 O) 2.52 0.23 -0.09", "Zn 27 (4 O) 2.76 0.20 0.12", "O 82 (Zn4) 2.78 -0.10 -0.11", "O 109 (InZn3) 2.83 0.44 -0.19", "O 79 (InZn4) 2.87 0.42 -0.05", "O 142 (Zn4) 3.15 0.22 -0.03", "Zn 47 (5 O) 3.23 -0.43 -0.14", "Zn 23 (4 O) 3.47 -0.17 0.10", "O 125 (Zn4) 3.48 0.05 -0.02", "O 73 (Zn5, was InZn3) 3.52 0.49 0.72", "O 97 (Zn4) 3.54 -0.52 0.04", "Zn 59 (4 O) 3.55 0.02 -0.03", "O 113 (Zn4) 3.61 0.22 0.05", "O 81 (Zn4) 3.84 -0.16 0.02", "O 72 (Zn4) 3.87 -0.09 0.11", "O 136 (InZn3) 3.91 0.70 0.12", "Zn 31 (4 O) 3.99 -0.32 -0.02"]}, "initial-state_shifts_in_r²SCAN_of_the_cell's_77_O_other_than_a_hydroxyl's": {"mean_change_from_the_perfect_film_of_the_12_within_4_Å_eV": 0.04, "greatest_eV": {"here": 0.74, "at_the_same_sites_in_the_perfect_film": 0.79}, "number_over_+0.8_eV": {"here": 0, "at_the_same_sites_in_the_perfect_film": 0}}, "rough_addition_to_the_shifts_beside_the_defect_if_it_were_alone,_with_no_background_or_free_carriers,_as_a_point_charge_in_the_film's_calculated_static_permittivity_eV": 0.23, "mean_seconds_for_one_hole_on_16_vCPUs,_with_the_last_two_starting_from_r²SCAN's_orbitals": {"the start in PBEsol": 156, "r²SCAN": 222, "LAK": 251, "HSE06": 1886}, "run_times": ["r²SCAN ground state, with core levels and field gradients, in VASP, 2 runs (150 to 151 atoms): 456 to 463 s each on 16 vCPUs (Intel Xeon).", "single points with a core hole in r²SCAN, then LAK, then HSE06, in VASP, 2 runs (151 atoms): 2,474 to 2,560 s each on 16 vCPUs (AMD EPYC, Intel Xeon).", "LAK ground state, with core levels and field gradients, in VASP (151 atoms): 426 s on 16 vCPUs (Intel Xeon).", "HSE06 ground state, with core levels and field gradients, in VASP (151 atoms): 2,455 s on 16 vCPUs (AMD EPYC)."]}